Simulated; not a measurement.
{"fragment": "Al(CH3CH(CH2)CH3)2", "formula": "AlC8H18", "abbreviations": {"CH3CH(CH2)CH3": "isobutyl, C4H9"}, "face": "NiAl(100)", "about": "Part of a network of reactions for the thermal atomic layer deposition of NiAl on itself. The slab was cut from the crystal at rev-vdW-DF2's lattice (a = 2.881 Å), and is 8.6 Å thick, with its lowest 57% of atoms held and Al outermost. In rev-vdW-DF2 its surface energy is 26% above that of the lowest face that was tried, (110), at chemical potentials midway between those of the film's equilibria with its two neighbouring solids. In rev-vdW-DF2's tests of this slab with Cl, CO and an adatom, a finer k-mesh than the energies' moved an energy of adsorption by up to 0.02 eV (1.4%), a wider cell (where the site was the same) by 0.007 eV (0.4%), and more held layers by 0.03 eV (1.9%), where the percentages are of those energies' mean size.", "method": "Plane-wave PAW DFT. rev-vdW-DF2 made the structures and vibrations, from starts that learned potentials proposed, and r²SCAN+rVV10, optB88-vdW and RPBE are single points on those structures. optB88-vdW is close kin to rev-vdW-DF2, so their agreement shows little, and RPBE has no dispersion, so it binds large fragments too weakly. A star marks what is adsorbed. Each fragment is alone in its cell on a clean face, where a film that grows is crowded and rough. Energies are electronic, with no zero-point energy unless they say so. The slab is Al48Ni36, with its lowest 48 atoms held, in a cell of 1.00 nm² by 27.5 Å, with a dipole correction. Its k-mesh is 2×2 shifted for structures and 3×3 shifted for energies, which are extrapolated from a Gaussian smearing of 0.2 eV. Each energy had a search for lower electronic states. rev-vdW-DF2's also tested for a magnet, and the other methods have spin only where it found one. Free molecules and solids were relaxed in rev-vdW-DF2 too, in cells and meshes of their own, and each method has one cutoff for them and the slab. Atoms count as bonded within 1.22 times the sum of their covalent radii plus 0.1 Å, and hollows of different stacking aren't told apart. Wavenumbers are with the slab held still, so by the reduced mass the stretch of a bond to one of its atoms is too low, by up to about half where that atom is much the lighter.", "search": "The learned potential PET-MAD relaxed 112 starts, which were made by docking it at random sites. It then tried 96 changes to the lowest. Another learned potential relaxed 144 more starts. DFT relaxed 5 of the proposed structures.", "known_errors": ["Against 9 binding energies of H, O and small molecules on Ru, Rh and Ir, derived from measurements, the mean absolute error was 0.33 eV (29% of the mean size) in rev-vdW-DF2, 0.49 (43%) in r²SCAN+rVV10, 0.33 (29%) in optB88-vdW and 0.29 (25%) in RPBE. In rev-vdW-DF2, all of them were too strong. RPBE's error is mostly that of NH₃ and two alkanes, which it binds too weakly or not at all. In rev-vdW-DF2, 7 differences between them of over 0.2 eV (0.61 on average) were 25% off, and 100% had the right sign. So rev-vdW-DF2 missed our pass mark (0.2 eV and 25%, with differences under 50% off and 85% right in sign). Trends between faces are barely tested. No measured case had a halogen, a precursor or a large ligand, or was on Mo or a compound.", "In all 26 whole reactions that were checked against tabulated enthalpies (of metal halides, carbonyls and RuO₄), all four methods put the way from the gaseous precursor to the film too far uphill, by a mean 1.6 to 1.9 eV a molecule (47% to 57% of the mean size). Their spread doesn't show this error, and how it's shared among the steps is unknown.", "A random 75 early fragments were searched again, about three times as hard and from another seed. In rev-vdW-DF2 that found a state over 0.1 eV lower (3% of a mean formation energy) in 6 of them, by at most 0.8 eV. The larger ones among them had had about 50 to 65 starts on PET-MAD, where later ones have 112."], "first_starts_that_became_something_else_on_PET-MAD": {"Al(CH3CH(CH2)CH3)* + CH3CH(CH2)CH3*": 40}, "formation_energy_eV": {"reaction": "Al(solid) + 8 CH4(g) → Al(CH3CH(CH2)CH3)2* + 7 H2(g)", "rev-vdW-DF2": 3.56, "r²SCAN+rVV10": 4.12, "optB88-vdW": 3.33, "RPBE": 5.86, "range": "2.53 eV, 60% of their mean size (0.79 eV without RPBE)", "signs": "agree"}, "in_rev-vdW-DF2": {"bonded": "Al to 4 Al; C to 1 Al", "bonds_to_the_slab_Å": {"Al1–Al(s)": [2.71, 2.72, 2.74, 2.8], "C15–Al(s)": [2.13]}, "own_bonds_Å": {"Al1–C2": 2.0, "C2–C5": 1.54, "C5–C7": 1.53, "C5–C11": 1.53, "Al1–C15": 2.43, "C15–C18": 1.54, "C18–C20": 1.53, "C18–C24": 1.53}, "bader_charge_e": -0.57, "bader_charges_e": {"Al1": 1.03, "C2": -0.65, "C5": 0.08, "C7": 0.03, "C11": 0.01, "C15": -0.78, "C18": 0.08, "C20": 0.02, "C24": 0.01}, "work_function_eV": {"clean": 4.22, "with_it": 3.95}, "largest_move_of_a_slab_atom_Å": 0.17, "wavenumbers_cm-1": "28 49 51 59 69 80 93 102 145 151 159 184 199 232 238 240 266 299 342 367 380 393 414 498 552 619 643 800 804 882 896 925 931 936 945 978 991 1041 1049 1141 1145 1148 1148 1180 1185 1246 1263 1296 1304 1342 1343 1353 1361 1366 1385 1425 1426 1429 1436 1442 1445 1448 1450 2616 2809 2848 2889 2890 2911 2918 2921 2928 2933 2966 2982 2983 2985 2990 2997 2999 3003", "poses_and_their_eV_above_it_on_the_structures_mesh": [["Al to 4 Al; C to 1 Al", 0.0], ["Al to 2 Al", 0.27]], "structure_Å": "Al1 0.00 0.00 1.96; C2 0.10 -0.60 3.86; H3 -0.93 -0.93 4.12; H4 0.33 0.23 4.55; C5 1.09 -1.75 4.11; H6 0.93 -2.53 3.34; C7 0.85 -2.39 5.48; H8 0.97 -1.64 6.28; H9 -0.17 -2.80 5.56; H10 1.57 -3.20 5.68; C11 2.54 -1.27 3.99; H12 3.25 -2.09 4.14; H13 2.73 -0.83 2.99; H14 2.75 -0.49 4.74; C15 -0.37 2.39 2.25; H16 0.34 3.22 2.07; H17 0.17 1.84 3.05; C18 -1.66 2.94 2.87; H19 -2.30 3.37 2.05; C20 -1.37 4.10 3.82; H21 -0.84 4.91 3.29; H22 -0.73 3.76 4.65; H23 -2.30 4.51 4.24; C24 -2.51 1.87 3.55; H25 -3.47 2.29 3.90; H26 -1.99 1.45 4.42; H27 -2.74 1.03 2.86; Al(s) -0.42 2.08 0.13; Al(s) 1.94 0.49 0.09; Al(s) -1.95 -0.31 0.09; Al(s) 0.39 -1.83 0.00"}, "doubts": ["Some of these results are doubtful; see the notes after them."], "notes_on_the_results": {"doubts": ["In DFT 3 of its 5 starts didn't stay whole, and the lowest of those became Al(CH3CH(CH2)CH3)* + CH3CH(CH2)CH3*, so this minimum may be a high and short-lived one, whose energy is no guide to how strongly the face binds it."]}, "run_times": ["a search for a fragment's poses with the learned potential PET-MAD (111 atoms): 1,084 s on 16 vCPUs (AMD EPYC).", "relaxations with a learned potential, and not DFT (111 atoms): 24 s on one shared H100.", "rev-vdW-DF2 relaxation of a slab, 6 runs (84 to 111 atoms): 53 to 367 s each on 16 vCPUs (AMD EPYC, Intel Xeon).", "rev-vdW-DF2 single point on a slab, with a search for lower electronic states, 3 runs (84 to 111 atoms): 37 to 286 s each on 16 vCPUs (AMD EPYC, Intel Xeon).", "r²SCAN+rVV10 single point on a slab, with a search for lower electronic states, 2 runs (84 to 111 atoms): 130 to 217 s each on 16 vCPUs (AMD EPYC, Intel Xeon).", "optB88-vdW single point on a slab, with a search for lower electronic states, 2 runs (84 to 111 atoms): 60 to 73 s each on 16 vCPUs (Intel Xeon).", "RPBE single point on a slab, with a search for lower electronic states, 2 runs (84 to 111 atoms): 39 to 44 s each on 16 vCPUs (AMD EPYC, Intel Xeon).", "rev-vdW-DF2 force constants of an adsorbate by finite differences in the DFT code, 5 runs (111 atoms): 447 to 914 s each on 16 vCPUs (AMD EPYC, Intel Xeon)."]}